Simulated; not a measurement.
{"formula": "InTa(PO4)2", "space_group": "C2/m", "property": "band gap", "method": {"name": "HSE06, without phonons or spin–orbit coupling, but for the values that name the coupling", "program": "dft", "known_error": "In our tests on 25 oxides of early transition metals to which it gave 2 to 4 eV, HSE06 missed the measured gap, mostly an edge of absorption, by 0.4 eV on average, and was usually too wide."}, "notes": ["The change that spin–orbit coupling makes to the gap is from HSE06 made self-consistent with it.", "Coordinates of k are in the reciprocal axes of the conventional cell."], "structure": {"cell": {"a": 8.621, "b": 5.242, "c": 8.384, "beta": 91.5}, "sites": [["In", "2a", 0, 0, 0], ["Ta", "2c", 0, 0, 0.5], ["P", "4i", 0.3518, 0, 0.7034], ["O", "4i", 0.2127, 0, 0.581], ["O", "4i", 0.3064, 0, 0.8722], ["O", "8j", 0.0491, 0.2633, 0.3411]], "relaxed_in": "r²SCAN", "starting_structure": "a calculated one from the Alexandria database"}, "values": {"band_gap_eV": 3.6, "gap_type": "indirect", "valence_top_at": "zone-boundary point k = (1, 0, −0.5)", "conduction_bottom_at": "zone-boundary point k = (0, 0, 0.5)", "least_direct_gap_eV": 3.66, "least_direct_gap_at": "zone-boundary point k = (1, 0, −0.5)", "band_gap_with_spin_orbit_eV": 3.54, "least_direct_gap_with_spin_orbit_eV": 3.61}, "ground_state": {"method": "r²SCAN", "program": "dft", "energy_above_hull_meV_per_atom": 76, "band_gap_eV": 2.87, "band_gap_with_spin_orbit_eV": 2.8, "magnetic_order": "none"}, "run_times": {"this_property": ["HSE06 single point with band energies (12 atoms, 63 k-points, bands at 6 k-points): 23 s on 16 vCPUs (AMD EPYC).", "HSE06 single point (12 atoms, 24 k-points): 12 s on 16 vCPUs (AMD EPYC).", "HSE06+SOC single point (12 atoms, 24 k-points): 43 s on 16 vCPUs (AMD EPYC).", "Together these used 21 vCPU-minutes."]}}